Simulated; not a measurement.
{"material": "HfO2 with Y on 12.5% of the cation sites and compensating vacancies on 3.12% of the O sites, as a (111) film at +2% biaxial strain", "wanted": "its permittivity, stiffness and piezoelectric constants", "series": ["HfO2 with 2n Y on cation sites and n anion vacancies, in a cell of 32 formula units, as a (111) film at +2% strain: the number n changes", "Fluorite oxides with 4 Y on cation sites and 2 anion vacancies, in a cell of 32 formula units, as a (111) film at +2% strain: the host changes", "HfO2 with 4 X on cation sites and 2 anion vacancies, in a cell of 32 formula units, as a (111) film at +2% strain: the element X changes", "HfO2 with 4 Y on cation sites and 2 anion vacancies, in a cell of 32 formula units, as a (111) film: the strain changes"], "method": "Plane-wave PAW DFT in our DFT code, at 0 K, in a neutral periodic cell of 32 formula units, Hf28Y4O62, with a smooth cutoff centred at 570 eV (510 in HSE06). Structures were searched with the learned potential PET-MAD, and relaxed on the forces of r²SCAN+rVV10. The cations are in one fixed quasi-random arrangement. Vacancies and guest anions are on the lowest sites that a search of each stress-free phase found. The search for the tetragonal phase leans against forms in which Hf and Zr lose their eighth bond, so such a form can lie lower. The film is a bulk cell with no surfaces, whose plane is held at this strain from the same composition's stress-free polar phase (positive is tensile). It can stretch and shear out of that plane. The other phases are clamped to that plane, each in the lowest of the orientations that fit it best. One that wasn't found may last in an orientation that fits less well. Values in r²SCAN, PBEsol and LDA are each relaxed again in that functional, on its own lattice. Gaps are between the last filled and the first empty level on four k-points that include Γ, after a search for lower electronic states, and HSE06's are on the r²SCAN+rVV10 structures. Optical permittivities and Born charges are by perturbation theory, on k-points that our DFT code refines. The ions' harmonic response, the stiffness and the Berry phases are by finite differences on the k-point (¼, ¼, ¼).", "definitions": "Permittivities are relative and at fixed strain, stiffnesses are at fixed field, and piezoelectric constants are the proper ones. All are those of one domain, with no part from moving walls, hopping defects or a change of phase. Axes 1, 2 and 3 are x, y and z, which lie along or near each cell's a, b and c. In the polar phase a is the long axis, and c points along the polarisation as counted from the fluorite structure. The tetragonal phase has a cell like the fluorite's, and its fourfold axis is that of its largest shift, which is usually a. d33f is along the normal of the film, with the plane across it clamped. A mean is a third of the trace. Stiffnesses are the slopes of the stress in the strained state, and C13 is that of σ3. The effective polar frequency is that at which one vibration with all the Born charges' strength would give the ions' part of the permittivity. The shifts are means along axis 3, for a field or a strain along it, and linearity is tested only there. Coordinations are Hoppe's effective ones.", "known_errors": ["Mean errors of r²SCAN+rVV10 against measurements at room temperature, with marks that were set beforehand: monoclinic and polar fluorites' static permittivity, 17% on 4 values (mark 25%); bulk yttria-stabilised zirconia's static permittivity, 21% on 4 values (mark 20%) and 44% on 1 change with doping, which misses; doped tetragonal and cubic films' static permittivity, 41% on 6 values (mark 25%), which misses; yttria-stabilised zirconia's optical permittivity, 9% on 1 value (mark 10%).", "For HfO2 and its alloys alone, the sizes were off by these amounts: static permittivity −31 to +145% (8 values).", "For ZrO2 and its alloys alone, the sizes were off by these amounts: static permittivity −11 to +27% (6 values); optical permittivity +9% (1 value).", "Laboratories differ by up to about half on these permittivities. Stiffnesses, piezoelectric constants, strained films and uncompensated vacancies weren't checked against measurements.", "Against denser k-meshes, in one or two doped cells, the semilocal permittivities, stiffnesses and e33 moved by 0.2% at most, and the shears' e by under 2%, but the one k-point splits tetragonal HfO2's two equal principal values by up to 6%.", "In 16 polar cells VASP, along our DFT code's patterns of shifts, differed on average by 2.9% in the ions' part of ε33, 3.7% in e33 and 0.6% in C33.", "In 3 doped hafnias, the standard deviation between two or three quasi-random arrangements was 0 to 2% in the monoclinic phase's mean static permittivity, 1 to 5% in the polar one's, 18 to 39% in the tetragonal one's and 7 to 43% in e33.", "In 5 doped zirconias, the standard deviation between two or three quasi-random arrangements was 0 to 1% in the monoclinic phase's mean static permittivity, 1 to 10% in the polar one's, 2 to 7% in the tetragonal one's and 3 to 32% in e33."], "doubts": ["Some of these results are doubtful; see the notes after them."], "phases": {"polar orthorhombic (Pca2₁)": {"mean_static_permittivity": {"r²SCAN+rVV10": 26.1, "r²SCAN": 28.1, "PBEsol": 28.2, "LDA": 27.2}, "static_permittivity_normal_to_the_film": {"r²SCAN+rVV10": 26.2, "r²SCAN": 26.2, "PBEsol": 28.4, "LDA": 25.4}, "static_permittivity_11_22_33": {"r²SCAN+rVV10": [21.3, 26.4, 30.5], "r²SCAN": [21.4, 27.6, 35.4], "PBEsol": [22.6, 29.0, 33.1], "LDA": [22.6, 26.6, 32.3]}, "mean_optical_permittivity": {"r²SCAN+rVV10": 4.58, "r²SCAN": 4.55, "PBEsol": 4.97, "LDA": 4.99}, "e33_C_per_m2": {"r²SCAN+rVV10": -0.68, "r²SCAN": -1.55, "PBEsol": -0.63, "LDA": -0.49}, "e31_C_per_m2": {"r²SCAN+rVV10": -1.04, "r²SCAN": -3.26, "PBEsol": -0.93, "LDA": -0.41}, "e32_C_per_m2": {"r²SCAN+rVV10": -1.4, "r²SCAN": -2.38, "PBEsol": -1.37, "LDA": -1.08}, "e15_C_per_m2": {"r²SCAN+rVV10": -0.02, "r²SCAN": -0.46, "PBEsol": -0.03, "LDA": 0.18}, "e24_C_per_m2": {"r²SCAN+rVV10": 1.08, "r²SCAN": 0.99, "PBEsol": 1.16, "LDA": 0.97}, "d33f_pm_per_V": {"r²SCAN+rVV10": 7.72, "r²SCAN": 6.56, "PBEsol": 9.42, "LDA": 3.82}, "C11_C22_C33_GPa": {"r²SCAN+rVV10": [274, 371, 377], "r²SCAN": [176, 338, 352], "PBEsol": [260, 353, 360], "LDA": [321, 384, 387]}, "C23_C13_C12_GPa": {"r²SCAN+rVV10": [119, 81, 112], "r²SCAN": [94, 34, 54], "PBEsol": [115, 79, 106], "LDA": [130, 105, 132]}, "C44_C55_C66_GPa": {"r²SCAN+rVV10": [62, 53, 82], "r²SCAN": [59, 24, 77], "PBEsol": [56, 48, 74], "LDA": [71, 58, 88]}, "gap_eV": {"r²SCAN+rVV10": 4.26, "r²SCAN": 4.35, "PBEsol": 3.82, "LDA": 3.79, "HSE06": 5.4}, "lattice_constants_A": {"r²SCAN+rVV10": [5.272, 5.104, 5.134], "r²SCAN": [5.294, 5.119, 5.147], "PBEsol": [5.266, 5.102, 5.13], "LDA": [5.211, 5.06, 5.087]}, "what_explains_them_in_r²SCAN+rVV10": {"angles_deg": [91.5, 91.7, 91.5], "volume_per_cation_site_A3": 34.5, "density_g_per_cm3": 9.545, "by_element": {"Y": {"coordination": 6.7, "bond_A": 2.296, "bader_charge_e": 2.25, "mean_born_charge_e": 3.93, "shift_against_O_pm_per_MV_per_cm": 1.42, "shift_against_O_pm_per_percent_of_strain": -1.1}, "Hf": {"coordination": 6.4, "bond_A": 2.132, "bader_charge_e": 2.72, "mean_born_charge_e": 5.13, "shift_against_O_pm_per_MV_per_cm": 1.18, "shift_against_O_pm_per_percent_of_strain": -0.53}, "O": {"coordination": 3.3, "bond_A": 2.146, "bader_charge_e": -1.38, "mean_born_charge_e": -2.57}}, "mean_stress_in_the_plane_GPa": 5.6, "anions'_mean_polar_shift_A": 0.218, "vacancies'_and_guest_anions'_sites": [{"what": "anion vacancy", "bonded_sites": ["Hf", "Hf", "Y"], "nearest_dopant_A": 2.1, "nearest_vacancy_A": 5.7}, {"what": "anion vacancy", "bonded_sites": ["Hf", "Hf", "Hf"], "nearest_dopant_A": 3.5, "nearest_vacancy_A": 5.7}], "effective_polar_frequency_per_cm": 259, "ions'_part_of_the_permittivity_33": {"linear": 26.0, "between fields of ±1 MV/cm": 26.3}, "with_the_ions_clamped": {"e33_C_per_m2": 0.47, "C33_GPa": 421}, "ions'_part_of_e33_C_per_m2": {"linear": -1.15, "between strains of ±0.5%": -1.16}}}, "tetragonal (P4₂/nmc)": {"orientation": "It has its fourfold axis at about 55° to the film's normal.", "mean_static_permittivity": {"r²SCAN+rVV10": 34.0, "r²SCAN": 34.9, "PBEsol": 37.9, "LDA": 36.9}, "static_permittivity_normal_to_the_film": {"r²SCAN+rVV10": 26.0, "r²SCAN": 26.5, "PBEsol": 28.9, "LDA": 27.1}, "static_permittivity's_principal_values": {"r²SCAN+rVV10": [24.6, 31.0, 46.2], "r²SCAN": [25.6, 32.2, 47.0], "PBEsol": [26.9, 34.2, 52.6], "LDA": [24.9, 30.7, 54.9]}, "mean_optical_permittivity": {"r²SCAN+rVV10": 4.6, "r²SCAN": 4.58, "PBEsol": 4.99, "LDA": 5.02}, "gap_eV": {"r²SCAN+rVV10": 4.7, "r²SCAN": 4.73, "PBEsol": 4.17, "LDA": 4.15, "HSE06": 5.87}, "lattice_constants_A": {"r²SCAN+rVV10": [5.148, 5.15, 5.155], "r²SCAN": [5.161, 5.163, 5.171], "PBEsol": [5.143, 5.147, 5.15], "LDA": [5.099, 5.104, 5.104]}, "share_of_Hf_and_Zr_with_eight_bonds_of_those_that_vacancies_allow": {"r²SCAN+rVV10": 0.38, "r²SCAN": 0.33, "PBEsol": 0.38, "LDA": 0.38}, "what_explains_them_in_r²SCAN+rVV10": {"angles_deg": [90.7, 92.9, 92.4], "volume_per_cation_site_A3": 34.1, "density_g_per_cm3": 9.657, "by_element": {"Y": {"coordination": 7.7, "bond_A": 2.354, "bader_charge_e": 2.27, "mean_born_charge_e": 3.93, "shift_against_O_pm_per_MV_per_cm": 0.81}, "Hf": {"coordination": 6.5, "bond_A": 2.136, "bader_charge_e": 2.73, "mean_born_charge_e": 5.16, "shift_against_O_pm_per_MV_per_cm": 1.32}, "O": {"coordination": 3.4, "bond_A": 2.157, "bader_charge_e": -1.38, "mean_born_charge_e": -2.58}}, "mean_stress_in_the_plane_GPa": 4.9, "anions'_mean_tetragonal_shift_along_a_b_c_A": [0.09, 0.13, 0.16], "vacancies'_and_guest_anions'_sites": [{"what": "anion vacancy", "bonded_sites": ["Hf", "Hf", "Hf", "Hf"], "nearest_dopant_A": 4.2, "nearest_vacancy_A": 6.4}, {"what": "anion vacancy", "bonded_sites": ["Hf", "Hf", "Hf", "Hf"], "nearest_dopant_A": 4.1, "nearest_vacancy_A": 6.4}], "effective_polar_frequency_per_cm": 222, "ions'_part_of_the_permittivity_33": {"linear": 29.9, "between fields of ±1 MV/cm": 29.9}}}, "monoclinic (P2₁/c)": {"orientation": "It has its long axis (when stress-free) at about 55° to the film's normal, its twofold axis at about 55° to the film's normal and the normal within its obtuse angle.", "mean_static_permittivity": {"r²SCAN+rVV10": 17.9, "r²SCAN": 18.3, "PBEsol": 18.9, "LDA": 18.0}, "static_permittivity_normal_to_the_film": {"r²SCAN+rVV10": 18.5, "r²SCAN": 18.8, "PBEsol": 19.3, "LDA": 18.4}, "static_permittivity's_principal_values": {"r²SCAN+rVV10": [15.7, 18.5, 19.6], "r²SCAN": [15.7, 19.0, 20.2], "PBEsol": [16.2, 19.6, 20.8], "LDA": [15.8, 18.6, 19.6]}, "mean_optical_permittivity": {"r²SCAN+rVV10": 4.56, "r²SCAN": 4.53, "PBEsol": 4.94, "LDA": 4.98}, "gap_eV": {"r²SCAN+rVV10": 4.19, "r²SCAN": 4.29, "PBEsol": 3.73, "LDA": 3.65, "HSE06": 5.31}, "lattice_constants_A": {"r²SCAN+rVV10": [5.134, 5.317, 4.999], "r²SCAN": [5.158, 5.326, 5.014], "PBEsol": [5.131, 5.317, 4.994], "LDA": [5.076, 5.278, 4.951]}, "what_explains_them_in_r²SCAN+rVV10": {"angles_deg": [90.5, 94.9, 90.6], "volume_per_cation_site_A3": 33.99, "density_g_per_cm3": 9.688, "by_element": {"Y": {"coordination": 6.7, "bond_A": 2.276, "bader_charge_e": 2.24, "mean_born_charge_e": 3.94, "shift_against_O_pm_per_MV_per_cm": 0.59}, "Hf": {"coordination": 6.5, "bond_A": 2.117, "bader_charge_e": 2.71, "mean_born_charge_e": 5.08, "shift_against_O_pm_per_MV_per_cm": 0.54}, "O": {"coordination": 3.3, "bond_A": 2.128, "bader_charge_e": -1.37, "mean_born_charge_e": -2.55}}, "mean_stress_in_the_plane_GPa": -2.3, "vacancies'_and_guest_anions'_sites": [{"what": "anion vacancy", "bonded_sites": ["Hf", "Hf", "Y"], "nearest_dopant_A": 2.1, "nearest_vacancy_A": 5.5}, {"what": "anion vacancy", "bonded_sites": ["Hf", "Hf", "Hf"], "nearest_dopant_A": 3.5, "nearest_vacancy_A": 5.5}], "effective_polar_frequency_per_cm": 332, "ions'_part_of_the_permittivity_33": {"linear": 14.0, "between fields of ±1 MV/cm": 14.1}}}}, "changes": {"from": "HfO2 with Y on 12.5% of the cation sites and compensating vacancies on 3.12% of the O sites, as a (111) film at 0% biaxial strain", "the polar phase's static permittivity normal to the film": {"r²SCAN+rVV10": 4.7, "r²SCAN": 4.4, "PBEsol": 5.4, "LDA": 2.9, "methods_agree_on_the_sign": "yes"}, "the polar phase's e33, in C/m²": {"r²SCAN+rVV10": -0.04, "r²SCAN": -0.94, "PBEsol": -0.1, "LDA": 0.21, "methods_agree_on_the_sign": "no"}, "the polar phase's d33 with its plane clamped, in pm/V": {"r²SCAN+rVV10": 8.1, "r²SCAN": 7.19, "PBEsol": 9.64, "LDA": 3.02, "methods_agree_on_the_sign": "yes"}, "the tetragonal phase's static permittivity normal to the film, with its fourfold axis at about 55° to the film's normal": {"r²SCAN+rVV10": -0.4, "r²SCAN": -0.4, "PBEsol": 0.8, "LDA": -0.1, "methods_agree_on_the_sign": "no", "note": "In at least one method the other case's tetragonal cell is far from its pure phase."}}, "r²SCAN+rVV10_structure_of_the_polar_phase": {"cell_A": [[10.541, -0.11, -0.154], [-0.156, 10.206, -0.154], [-0.156, -0.11, 10.267]], "fractional_positions": {"Y": "0.9871 0.9950 0.9997; 0.7619 0.4800 0.7304; 0.4995 0.4912 0.4999; 0.5116 0.2542 0.2454", "Hf": "0.9841 0.9908 0.5060; 0.0139 0.7543 0.7528; 0.0193 0.7565 0.2473; 0.9792 0.4910 0.9973; 0.9907 0.4943 0.4946; 0.0171 0.2586 0.7506; 0.0189 0.2615 0.2494; 0.7650 0.9919 0.7481; 0.7696 0.9952 0.2563; 0.7403 0.7687 0.0167; 0.7362 0.7572 0.5006; 0.7675 0.4926 0.2489; 0.7346 0.2563 0.9982; 0.7582 0.2543 0.4824; 0.4845 0.9878 0.0007; 0.4762 0.9783 0.4888; 0.4888 0.7589 0.7398; 0.5127 0.7522 0.2422; 0.4850 0.4907 0.0063; 0.5002 0.2581 0.7596; 0.2607 0.9965 0.7572; 0.2635 0.9986 0.2504; 0.2338 0.7562 0.0028; 0.2288 0.7604 0.5051; 0.2701 0.4960 0.7548; 0.2675 0.4948 0.2546; 0.2323 0.2644 0.0083; 0.2412 0.2638 0.5052", "O": "0.8511 0.8518 0.8744; 0.8825 0.8523 0.6277; 0.8607 0.8620 0.3815; 0.8806 0.8553 0.1362; 0.9215 0.5982 0.8255; 0.8248 0.5870 0.5472; 0.9364 0.5934 0.3160; 0.8154 0.5950 0.0659; 0.8680 0.3468 0.8723; 0.8973 0.3558 0.6153; 0.8753 0.3593 0.3657; 0.8855 0.3632 0.1227; 0.9284 0.0937 0.8123; 0.8149 0.0878 0.5761; 0.9284 0.1042 0.3404; 0.8184 0.1051 0.0934; 0.6060 0.8564 0.8771; 0.6219 0.9026 0.6221; 0.6073 0.8768 0.3775; 0.6364 0.8998 0.1281; 0.6097 0.6446 0.6342; 0.6800 0.6537 0.3278; 0.5763 0.6586 0.0747; 0.6075 0.3938 0.8703; 0.6300 0.3184 0.6151; 0.6398 0.3910 0.3726; 0.6373 0.3965 0.1162; 0.6722 0.1454 0.8227; 0.6690 0.1326 0.3498; 0.5740 0.1540 0.0618; 0.3548 0.8603 0.8745; 0.3746 0.8711 0.6244; 0.3572 0.8557 0.3780; 0.3881 0.8616 0.1262; 0.4386 0.5986 0.8398; 0.3359 0.6224 0.6010; 0.4308 0.5990 0.3245; 0.3231 0.6010 0.0809; 0.3629 0.3586 0.8786; 0.3854 0.3686 0.6364; 0.3604 0.3622 0.3797; 0.3771 0.3683 0.1243; 0.4287 0.0897 0.8342; 0.3565 0.1174 0.5903; 0.4244 0.0856 0.3370; 0.3243 0.0987 0.0829; 0.1163 0.8878 0.8702; 0.1330 0.8990 0.6239; 0.1093 0.8950 0.3773; 0.1412 0.8860 0.1292; 0.1783 0.6537 0.8276; 0.0722 0.6592 0.5789; 0.1804 0.6565 0.3322; 0.0680 0.6591 0.0725; 0.1154 0.3948 0.8774; 0.1420 0.3995 0.6249; 0.1194 0.3941 0.3764; 0.1322 0.4030 0.1270; 0.1790 0.1576 0.8330; 0.0811 0.1558 0.5800; 0.1813 0.1578 0.3315; 0.0794 0.1671 0.0862"}}, "notes_on_the_results": {"doubts": ["In LDA the polar cell lies 25% of the way from the pure phase to the tetragonal phase, so its piezoelectric constants can be far from an undistorted one's.", "The methods disagree widely on the polar phase's e33, in C/m²: from -1.55 to -0.49.", "In every method the tetragonal cell has distorted with the cell's own period, and only 33 to 38% of the Hf and Zr that could have eight bonds keep them. That can halve its permittivity."]}, "run_times": ["one phase's search with PET-MAD, and its r²SCAN+rVV10 relaxations in our DFT code, 3 runs (94 atoms): 1,066 to 1,619 s each on 4 vCPUs (AMD EPYC).", "one phase's search with PET-MAD, and its r²SCAN+rVV10 relaxations in our DFT code, 3 runs (94 atoms): 1,930 to 3,077 s each on 8 vCPUs (AMD EPYC).", "one phase's r²SCAN+rVV10 relaxations in our DFT code as a clamped film, with starts and steps from PET-MAD, 3 runs (94 atoms): 123 to 631 s each on 8 vCPUs (AMD EPYC, Intel Xeon).", "r²SCAN+rVV10 relaxations and responses to fields and strains, for 3 phases, in our DFT code (94 atoms): 3,921 s on 16 vCPUs (AMD EPYC).", "the phases relaxed again in r²SCAN, in our DFT code, with steps from PET-MAD (94 atoms): 269 s on 8 vCPUs (Intel Xeon).", "r²SCAN relaxations and responses to fields and strains, for 3 phases, in our DFT code (94 atoms): 2,519 s on 16 vCPUs (Intel Xeon).", "the phases relaxed again in PBEsol, in our DFT code, with steps from PET-MAD (94 atoms): 249 s on 8 vCPUs (Intel Xeon).", "PBEsol relaxations and responses to fields and strains, for 3 phases, in our DFT code (94 atoms): 1,839 s on 16 vCPUs (Intel Xeon).", "the phases relaxed again in LDA, in our DFT code, with steps from PET-MAD (94 atoms): 237 s on 8 vCPUs (AMD EPYC).", "LDA relaxations and responses to fields and strains, for 3 phases, in our DFT code (94 atoms): 1,673 s on 16 vCPUs (Intel Xeon).", "HSE06 single points in our DFT code, with a search for lower electronic states (94 atoms): 32 s on one H100."]}